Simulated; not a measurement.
{"formula": "SrSeO4", "space_group": "Cmce", "property": "effective masses", "method": {"name": "r²SCAN without spin–orbit coupling or phonons, as the bare bands' conductivity masses, averaged over each edge's carriers at 300 K", "program": "The DFT code and BoltzTraP2 26.3.1", "known_error": "We have no test on bands as narrow as its holes', whose masses depend strongly on the functional, and whose real carriers often hop as small polarons, while in our tests the electrons' masses of 12 semiconductors were 8% off HSE06's."}, "notes": ["A carrier's mass is the harmonic mean over directions.", "The distance to the next band is the least at one k-point, among the states within 0.1 eV of the edge.", "Coordinates of k are in the reciprocal axes of the conventional cell.", "The remaining notes are on the crystal's structure and ground state.", "The gap in r²SCAN is typically 20 to 30% too narrow, by our tests."], "structure": {"cell": {"a": 7.519, "b": 14.977, "c": 6.644}, "sites": [["Sr", "8f", 0, 0.1268, 0.1165], ["Se", "8f", 0, 0.1221, 0.6157], ["O", "8f", 0, 0.039, 0.7771], ["O", "8f", 0, 0.2131, 0.7551], ["O", "16g", 0.1729, 0.1203, 0.464]], "relaxed_in": "r²SCAN", "starting_structure": "a guess, made by putting other elements into another crystal's structure, and relaxing or resizing it with learned potentials"}, "values": {"electron_mass_mₑ": 0.57, "electron_masses_by_direction_mₑ": {"along a": 0.54, "along c": 0.55, "along b": 0.63}, "electron_density_of_states_mass_mₑ": 0.56, "effective_density_of_conduction_states_at_300_K_per_cm3": 1.1e+19, "conduction_bottom_at": "Γ", "distance_to_the_next_conduction_band_eV": 0.96, "hole_mass_mₑ": 5.3, "hole_masses_by_direction_mₑ": {"along a": 4.6, "along b": 4.7, "along c": 7.2}, "hole_density_of_states_mass_mₑ": 5.6, "effective_density_of_valence_states_at_300_K_per_cm3": 3.3e+20, "valence_top_at": "zone-boundary point k = (0, 1, 0)", "distance_to_the_next_valence_band_eV": 0.0}, "ground_state": {"method": "r²SCAN", "program": "dft", "energy_above_hull_meV_per_atom": 21, "magnetic_order": "none"}, "notes_on_the_results": {"notes": ["The remaining notes are on the crystal's structure and ground state.", "The crystal lies 21 meV per atom above another structure of this formula, a measured one (COD 9014342) in space group P2_1/c."]}, "run_times": {"this_property": ["r²SCAN single point with band energies, 5 runs (24 atoms, 36 k-points): from 9 s (bands at 32 k-points) to 32 s (bands at 320 k-points) on 16 vCPUs (AMD EPYC), summing to 93 s.", "BoltzTraP2, band interpolation and Boltzmann transport (24 atoms, 11 bands, 349 irreducible k-points): 5 s on 4 vCPUs (AMD EPYC).", "Together these used 25 vCPU-minutes."]}}